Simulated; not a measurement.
{"formula": "NbS3", "space_group": "P-1", "property": "effective masses", "method": {"name": "r²SCAN+rVV10 without spin–orbit coupling or phonons, as the bare bands' conductivity masses, averaged over each edge's carriers at 300 K", "program": "The DFT code and BoltzTraP2 26.3.1"}, "notes": ["The layers lie in the ab plane.", "A carrier's mass is the harmonic mean over directions.", "The distance to the next band is the least at one k-point, among the states within 0.1 eV of the edge.", "Coordinates of k are in the reciprocal axes of the conventional cell."], "caution": "Some of these results are doubtful; see the notes after them.", "structure": {"cell": {"a": 4.995, "b": 6.754, "c": 9.184, "alpha": 90.07, "beta": 97.19, "gamma": 90.02}, "sites": [["Nb", "2i", 0.2137, 0.0973, 0.3447], ["Nb", "2i", 0.2167, 0.6492, 0.3537], ["S", "2i", 0.0244, 0.6229, 0.8126], ["S", "2i", 0.0352, 0.133, 0.837], ["S", "2i", 0.26, 0.3661, 0.544], ["S", "2i", 0.2651, 0.8856, 0.5633], ["S", "2i", 0.3662, 0.8678, 0.1564], ["S", "2i", 0.3779, 0.3764, 0.1857]], "relaxed_in": "r²SCAN+rVV10", "starting_structure": "a calculated one from the Materials Project"}, "values": {"electron_mass_mₑ": 0.61, "electron_masses_by_direction_mₑ": {"normal to the bc plane": 0.31, "along b": 0.7, "along c": 3.8}, "electron_mass_within_layers_mₑ": 0.43, "electron_density_of_states_mass_mₑ": 1.2, "effective_density_of_conduction_states_at_300_K_per_cm3": 3.4e+19, "conduction_bottom_at": "near k = (0.46, 0, 0.15)", "distance_to_the_next_conduction_band_eV": 0.03, "hole_mass_mₑ": 2.1, "hole_masses_by_direction_mₑ": {"at 32° from the normal to the ac plane": 1.4, "at 32° from the normal to the ab plane": 1.6, "at 2° from a": 10}, "hole_mass_within_layers_mₑ": 2.5, "hole_density_of_states_mass_mₑ": 5.5, "effective_density_of_valence_states_at_300_K_per_cm3": 3.2e+20, "valence_top_at": "near k = (−0.08, 0.29, 0.48)", "distance_to_the_next_valence_band_eV": 0.04}, "ground_state": {"method": "r²SCAN+rVV10", "program": "dft", "energy_above_hull_meV_per_atom": 21, "magnetic_order": "none"}, "notes_on_the_results": {"notes": ["The gap of these bands, 0.47 eV, is well under HSE06's with spin–orbit coupling, 1.09, so their edges may be other states than the real ones, or have other shapes.", "The remaining notes are on the crystal's structure and ground state.", "The crystal lies 21 meV per atom above another structure of this formula, one from the Materials Project in space group P2_1/m.", "In r²SCAN+rVV10, a gap as narrow as this crystal's is often half the real one, or less."], "on_the_method": {"known_error": "These bands' gap is far from HSE06's, which our tests don't cover, and a light band's mass can then be off by a factor of two or more."}}, "run_times": {"this_property": ["r²SCAN+rVV10 single point with band energies, 6 runs (16 atoms, 84 k-points): from 7 s (bands at 2 k-points) to 72 s (bands at 320 k-points) on 16 vCPUs, summing to 2.8 min.", "BoltzTraP2, band interpolation and Boltzmann transport (16 atoms, 6 bands, 573 irreducible k-points): 9 s on 4 vCPUs (Intel Xeon).", "Together these used 45 vCPU-minutes."]}}